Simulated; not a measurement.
{"material": "perovskite SrTiO₃ with 4 Y for Sr and 4 Al for Ti in 8 formula units, with its cations in a quasi-random order, stress-free", "wanted": "its permittivity, soft modes and gap, as a capacitor's dielectric", "series": ["perovskite SrTiO₃ with 4 M for Sr and 4 Al for Ti in 8 formula units, with its cations in a quasi-random order, stress-free: M changes", "perovskite SrTiO₃ with n times 1 Y for Sr and 1 Al for Ti, with its cations in a quasi-random order, stress-free: the share changes", "perovskite ATiO₃ with 4 Y for A and 4 Al for Ti in 8 formula units, with its cations in a quasi-random order, stress-free: A changes"], "method": "Plane-wave PAW DFT in VASP 6.6.1 (a patched build, r10), at 0 K and without spin, in a neutral periodic cell, Sr₄Y₄Ti₄Al₄O₂₄. It has a cutoff of 600 eV, mostly the GW potentials, a correction for Pulay stress, and 8 k-points, moved a quarter of a step off Γ. Its cations' order is the one in that cell whose pair correlations are nearest to a random alloy's. The learned potential PET-MAD searched for distortions from 34 shaken starts, and PBEsol relaxed its lowest 3 minima and went on from the lowest. As the cell repeats, its added Y and Al atoms form an endless network of sites under 4 Å apart. Each functional relaxed the atoms and the lattice itself, and went on downhill wherever a vibration at Γ was unstable, alone or with a strain, whose stiffness was taken from the learned potential. So only distortions with this cell's period were tried. Force constants are by central differences: along all 117 directions in PBEsol, and along the soft and polar ones (16 in r²SCAN+rVV10 and 18 in the LDA) in the others, with PBEsol's between the rest. Optical permittivities and Born charges are by perturbation theory, which VASP doesn't have for meta-GGAs. So each permittivity that is labelled r²SCAN+rVV10 has that functional's structure and forces, but PBEsol's optical part and Born charges on that structure. For fields of 1 MV/cm, the atoms are relaxed at fixed strain under the field's forces on their zero-field Born charges, with the symmetry that the field leaves. Gaps are on a finer mesh through Γ. A hybrid's is for the r²SCAN+rVV10 structure, as PBEsol's gap there plus the hybrid's change from it on a coarse mesh. The dielectric-dependent hybrid is PBE0 with its share of exact exchange set to 1 over PBEsol's mean optical permittivity there.", "definitions": "Permittivities are relative and at fixed strain, for one domain with classical ions at 0 K, and have no part from moving walls, hopping defects or carriers. a, b and c are the conventional axes of the ideal perovskite structure, as this cell deforms them. Where it shears them, values along a, b and c are along the three perpendicular directions that lie nearest to them. A mean is a third of the trace. A numerical range is for every force constant being 0.1 eV/Å² stiffer or softer, and a permittivity is given as over a value where a direction that carries a dipole is too flat to resolve. The permittivity between two fields is the change in electric displacement over the change in field, each applied to the relaxed cell. An axis's soft mode is the lowest transverse vibration that gives at least a tenth of the ions' permittivity along it, or else the one that gives most. Where several give about a tenth, a slight change in the forces can change which that is. A negative frequency is an imaginary one. A polar distortion is one that allows a polarisation which the ions on their ideal sites wouldn't, and may be only a dopant's off-centring. Shifts are from the nearest ideal sites, less the anions' mean shift. Their polarisation has no part from the electrons, and includes that of the atoms that move around a dopant or vacancy, which isn't ferroelectricity. Space groups hold within 0.012 Å, and coordinations are Hoppe's effective ones. A cell's framework is the bonds of the cations on Ti's sites, up to 1.3 times each one's mean length. The cell counts as its phase while it keeps most of the ideal framework's bonds, gains few others, and keeps roughly its shape, so it may be tilted, distorted, or rebuilt around a dopant.", "known_errors": ["Against measurements, where the first method is judged by marks that were set beforehand. In these checks alone, a cell with any polar distortion counts as having a 1/ε of 0, since none of the measured crystals is ferroelectric.", "1/ε of titanates and KTaO₃ at room temperature, in r²SCAN+rVV10, PBEsol and the LDA: 5 values are off by a mean 46%, 61% and 32%, or with signs −43%, −61% and −12% (mark 20%). That misses. Scored again afterwards, with each polar cell's own permittivity: 5 values are off by a mean 36%, 42% and 32%, or with signs −33%, −41% and −12%.", "1/ε of rutile, titanates and BaZrO₃ under 50 K, in r²SCAN+rVV10, PBEsol and the LDA: 6 values are off by a mean 32%, 49% and 31%, or with signs −27%, −49% and −2.7% (mark 20%). That misses.", "1/ε between undoped oxides or their axes, in r²SCAN+rVV10, PBEsol and the LDA: 20 changes are off by 23%, 24% and 26% of their mean size (mark 50%); the sign is right in 20, 20 and 20 of 20 (mark 80%). That passes. Scored again afterwards, with each polar cell's own permittivity: 20 changes are off by 24%, 26% and 26% of their mean size; the sign is right in 20, 19 and 20 of 20.", "1/ε with doping or alloying, in rutile, perovskites and MgO, where Al in rutile has only a sign, in r²SCAN+rVV10, PBEsol and the LDA: 7 changes are off by 132%, 122% and 136% of their mean size (mark 50%); the sign is right in 8, 5 and 7 of 10 (mark 80%). That misses. Scored again afterwards, with each polar cell's own permittivity: 7 changes are off by 62%, 72% and 63% of their mean size; the sign is right in 8, 6 and 7 of 10.", "Whether a crystal, alloy or strained film is ferroelectric when cold, in r²SCAN+rVV10, PBEsol and the LDA: it's right in 17, 15 and 17 of 19 (mark 80%). That passes.", "SrTiO₃'s permittivity between ±1 MV/cm at room temperature, from a fit that is probably extrapolated, and which of two directions in rutile a field lowers more, in r²SCAN+rVV10, PBEsol and the LDA: 1 value is off by 39%, 54% and 17%, or with signs 39%, 54% and 17% (mark 30%); the sign is right in 1, 1 and 1 of 1 (mark 100%). That misses.", "Undoped oxides' soft modes at room temperature, in r²SCAN+rVV10, PBEsol and the LDA: 11 values are off by a mean 17%, 27% and 15%, or with signs −14%, −27% and −9% (mark 15%). That misses.", "Undoped oxides' lattice constants at room temperature, in r²SCAN+rVV10, PBEsol and the LDA: 12 values are off by a mean 0.2%, 0.3% and 1.2%, or with signs −0.2%, −0.3% and −1.2% (mark 0.5%). That passes.", "Undoped oxides' optical permittivity, which for the first method is PBEsol's on its structure, in r²SCAN+rVV10, PBEsol and the LDA: 7 values are off by a mean 15%, 16% and 15%, or with signs 15%, 16% and 15% (mark 10%). That misses.", "Undoped oxides' gaps, mostly optical ones, in HSE06, the dielectric-dependent hybrid, r²SCAN+rVV10, PBEsol and the LDA: 18 values are off by a mean 8%, 6%, 29%, 42% and 40%, or with signs −2.6%, 3.0%, −29%, −42% and −40% (mark 10%); 11 changes are off by 38%, 20%, 38%, 48% and 43% of their mean size (mark 50%); the sign is right in 10, 11, 10, 9 and 10 of 11 (mark 80%). That passes.", "Undoped SrTiO₃ is slightly ferroelectric here in r²SCAN+rVV10 and PBEsol, but not in the LDA, so a change that undoes this can raise its permittivity. The real crystal isn't polar even when cold, because of its ions' quantum motion, which is left out here.", "A ferroelectric cell's permittivity is that of one frozen domain. So a dopant or strain that makes it more polar can lower it here, and yet raise it at room temperature, by bringing the Curie point nearer. No such permittivity has a check against measurements.", "A finer k-mesh moved a soft mode's force constant by up to 0.1 eV/Å² in rutile, anatase and SrTiO₃, which is about 3% of a permittivity of 100, and 30% of one of 1,000. Equivalent axes can differ by as much. Four cases were repeated whole on finer meshes, which moved their gaps by under 1%.", "In the first 63 repeats in Quantum ESPRESSO, with other potentials, PBEsol's 1/ε differed by a median 3%. Soft crystals differed more: KTaO₃'s permittivity was about 330 here and 2,500 there, and BaO's 109 and 75.", "A doped cell is one arrangement, and not an average over them. So the arrangement, and the cell's shape, can decide the sign of a change, and of a trend with the share.", "The learned potential slightly favours polar forms. Of the first 135 cells that were searched again from another seed, two ended lower, by 1 and 4 meV per formula unit. "], "doubts": ["Some of these results are doubtful; see the notes after them."], "static_permittivity_along_a_b_c": {"r²SCAN+rVV10": [44.5, 41.7, 51.0], "PBEsol": [45.5, 44.9, 55.1], "LDA": [39.0, 37.4, 42.3]}, "mean_static_permittivity": {"r²SCAN+rVV10": 45.7, "PBEsol": 48.5, "LDA": 39.6}, "principal_static_permittivities": {"r²SCAN+rVV10": [40.9, 44.6, 51.7], "PBEsol": [44.7, 45.3, 55.6], "LDA": [37.3, 38.2, 43.2]}, "optical_permittivity_along_a_b_c": {"PBEsol on the r²SCAN+rVV10 structure": [5.08, 5.18, 5.17], "PBEsol": [5.07, 5.15, 5.14], "LDA": [5.06, 5.15, 5.13]}, "along c (the most polarisable axis in PBEsol)": {"static_permittivity's_numerical_range": {"r²SCAN+rVV10": [49.4, 52.7], "PBEsol": [53.2, 57.2], "LDA": [41.3, 43.3]}, "permittivity_between_fields_of_±1_MV_per_cm": {"r²SCAN+rVV10": 49.0, "PBEsol": 51.2, "LDA": 41.3}, "polarisation_gained_in_each_field_uC_per_cm2": {"r²SCAN+rVV10": [4.26, 4.23], "PBEsol": [4.45, 4.44], "LDA": [3.55, 3.57]}, "energy_stored_in_each_field_J_per_cm3": {"r²SCAN+rVV10": [2.08, 2.06], "PBEsol": [2.13, 2.14], "LDA": [1.74, 1.76]}}, "soft_mode_along_a_b_c_per_cm": {"r²SCAN+rVV10": [69, 176, 143], "PBEsol": [72, 152, 114], "LDA": [75, 218, 147]}, "its_share_of_the_ions'_permittivity": {"r²SCAN+rVV10": [0.23, 0.08, 0.16], "PBEsol": [0.22, 0.12, 0.2], "LDA": [0.2, 0.07, 0.24]}, "the_cell's_lowest_and_highest_optical_vibration_per_cm": {"PBEsol": [72, 785]}, "gap_eV": {"r²SCAN+rVV10": 2.95, "PBEsol": 2.6, "LDA": 2.61, "HSE06": 4.16, "dielectric-dependent hybrid": 4.39}, "dielectric-dependent_hybrid's_share_of_exact_exchange": 0.194, "space_group": {"r²SCAN+rVV10": "P1, with a polar distortion", "PBEsol": "P1, with a polar distortion", "LDA": "P1, with a polar distortion"}, "a_b_c_A": {"r²SCAN+rVV10": [3.803, 3.791, 3.781], "PBEsol": [3.803, 3.793, 3.776], "LDA": [3.769, 3.76, 3.743]}, "angles_deg": {"r²SCAN+rVV10": [89.9, 90.0, 90.4], "PBEsol": [89.9, 90.0, 90.6], "LDA": [89.9, 90.0, 90.6]}, "volume_per_formula_unit_A3": {"r²SCAN+rVV10": 54.51, "PBEsol": 54.47, "LDA": 53.05}, "mean_polar_shift_of_Ti_along_a_b_c_A": {"r²SCAN+rVV10": [0.017, -0.009, 0.005], "PBEsol": [0.015, -0.005, 0.007], "LDA": [0.015, -0.006, 0.006]}, "polarisation_of_the_ions'_shifts_by_formal_charges_uC_per_cm2": {"r²SCAN+rVV10": 2.9, "PBEsol": 1.9, "LDA": 1.9}, "mean_angle_at_the_anions_that_join_octahedra_deg": {"r²SCAN+rVV10": 159.4, "PBEsol": 158.2, "LDA": 158.3}, "what_explains_them_in_r²SCAN+rVV10": {"by_element": {"Sr": {"mean_bond_A": 2.624, "shortest_bond_A": 2.419, "coordination": 9.7, "largest_shift_A": 0.15, "mean_PBEsol_born_charge_along_a_b_c_e": [2.68, 2.55, 2.55]}, "Y": {"mean_bond_A": 2.44, "shortest_bond_A": 2.316, "coordination": 8.3, "largest_shift_A": 0.26, "mean_PBEsol_born_charge_along_a_b_c_e": [3.87, 4.05, 3.94]}, "Ti": {"mean_bond_A": 1.945, "shortest_bond_A": 1.899, "coordination": 6.0, "largest_shift_A": 0.03, "mean_PBEsol_born_charge_along_a_b_c_e": [5.74, 6.04, 6.08]}, "Al": {"mean_bond_A": 1.913, "shortest_bond_A": 1.886, "coordination": 6.0, "largest_shift_A": 0.03, "mean_PBEsol_born_charge_along_a_b_c_e": [3.39, 3.4, 3.36]}, "O": {"largest_shift_A": 0.57, "mean_PBEsol_born_charge_along_a_b_c_e": [-2.61, -2.68, -2.66]}}, "framework's_bonds": {"ideal": 48, "lost": 0, "new": 0}, "valence_edge": {"over_the_mean_potential_at_the_oxygen_cores_eV": 122.07, "elements'_shares": {"O": 0.94}}, "conduction_edge": {"over_the_mean_potential_at_the_oxygen_cores_eV": 125.02, "elements'_shares": {"Ti": 0.89, "O": 0.09}}}, "changes": {"from": "perovskite SrTiO₃, stress-free", "1000 over the mean static permittivity": {"r²SCAN+rVV10": 20.4, "PBEsol": 17.5, "LDA": 23.8, "methods_agree_on_the_sign": "yes"}, "the permittivity between fields of ±1 MV/cm along the most polarisable axis": {"r²SCAN+rVV10": -190.0, "PBEsol": -215.8, "LDA": -153.7, "methods_agree_on_the_sign": "yes"}, "the gap, in eV": {"r²SCAN+rVV10": 0.57, "PBEsol": 0.48, "LDA": 0.63, "HSE06": 0.67, "dielectric-dependent hybrid": 0.97, "methods_agree_on_the_sign": "yes"}}, "r²SCAN+rVV10_structure": {"cell_A": [[7.605, -0.025, 0.0], [-0.025, 7.582, 0.006], [0.0, 0.006, 7.563]], "fractional_positions": {"Sr": "0.9983 0.9807 0.0003; 0.9808 0.9989 0.5020; 0.0109 0.4988 0.0025; 0.4986 0.0066 0.5001", "Y": "0.9736 0.5235 0.5007; 0.5248 0.9770 0.9991; 0.5244 0.4796 0.9979; 0.5031 0.5322 0.4948", "Ti": "0.2523 0.2477 0.2493; 0.2503 0.2512 0.7503; 0.2524 0.7501 0.7523; 0.7516 0.2481 0.2508", "Al": "0.2526 0.7485 0.2500; 0.7485 0.2503 0.7500; 0.7464 0.7480 0.2493; 0.7466 0.7485 0.7501", "O": "0.2058 0.2239 0.9999; 0.0017 0.2932 0.2958; 0.2264 0.0011 0.2859; 0.3099 0.2949 0.5007; 0.9997 0.2909 0.7052; 0.2270 0.0017 0.7127; 0.2726 0.7945 0.0023; 0.9992 0.7180 0.2457; 0.2969 0.5019 0.2064; 0.2376 0.6911 0.4976; 0.9960 0.7188 0.7555; 0.2940 0.5010 0.7961; 0.7801 0.2739 0.9980; 0.5008 0.2164 0.1930; 0.7667 0.9965 0.2327; 0.7142 0.2474 0.5015; 0.5013 0.2191 0.8070; 0.7633 0.9995 0.7691; 0.7180 0.7324 0.9993; 0.4985 0.7760 0.2694; 0.7070 0.5019 0.2641; 0.7610 0.7435 0.4998; 0.5003 0.7742 0.7302; 0.7070 0.4988 0.7328"}}, "notes_on_the_results": {"doubts": ["In r²SCAN+rVV10, PBEsol and the LDA the cell is polar, so its permittivity may be a frozen ferroelectric's, and far from that at room temperature."]}, "run_times": ["a search with the learned potential PET-MAD, 3 runs (20 to 40 atoms): 88 to 217 s each on 16 vCPUs (AMD EPYC, Intel Xeon).", "PBEsol relaxation in VASP, 4 runs (40 atoms): 243 to 339 s each on 32 vCPUs (AMD EPYC).", "PBEsol forces on displaced atoms in VASP, 13 runs (40 atoms): 888 to 1,664 s each on 32 vCPUs (AMD EPYC, Intel Xeon).", "r²SCAN+rVV10 relaxation in VASP (40 atoms): 1,076 s on 32 vCPUs (Intel Xeon).", "PBEsol permittivity and Born charges by perturbation theory in VASP, 2 runs (40 atoms): 940 to 1,410 s each on 32 vCPUs (AMD EPYC).", "r²SCAN+rVV10 forces on displaced atoms in VASP, 7 runs (40 atoms): 644 to 1,130 s each on 32 vCPUs (AMD EPYC, Intel Xeon).", "r²SCAN+rVV10 relaxation under constant forces in VASP, 2 runs (40 atoms): 916 to 984 s each on 32 vCPUs (AMD EPYC, Intel Xeon).", "r²SCAN+rVV10 levels on a fine mesh in VASP (40 atoms): 639 s on 32 vCPUs (Intel Xeon).", "PBEsol relaxation under constant forces in VASP, 2 runs (40 atoms): 328 to 333 s each on 32 vCPUs (AMD EPYC, Intel Xeon).", "PBEsol levels on a fine mesh in VASP, 2 runs (40 atoms): 333 to 570 s each on 32 vCPUs (AMD EPYC, Intel Xeon).", "LDA relaxation in VASP (40 atoms): 348 s on 32 vCPUs (AMD EPYC).", "LDA forces on displaced atoms in VASP, 6 runs (40 atoms): 109 to 958 s each on 32 vCPUs (AMD EPYC, Intel Xeon).", "LDA permittivity and Born charges by perturbation theory in VASP (40 atoms): 832 s on 32 vCPUs (AMD EPYC).", "LDA relaxation under constant forces in VASP, 2 runs (40 atoms): 232 to 257 s each on 32 vCPUs (AMD EPYC).", "LDA levels on a fine mesh in VASP (40 atoms): 582 s on 32 vCPUs (AMD EPYC).", "HSE06 single point in VASP, 3 runs (20 to 40 atoms): 238 to 591 s each on 32 vCPUs (AMD EPYC).", "dielectric-dependent hybrid single point in VASP (40 atoms): 706 s on 32 vCPUs (AMD EPYC).", "PBEsol relaxation in VASP, 4 runs (20 atoms): 72 to 316 s each on 16 vCPUs (AMD EPYC).", "PBEsol forces on displaced atoms in VASP, 4 runs (20 atoms): 243 to 1,289 s each on 16 vCPUs (AMD EPYC, Intel Xeon).", "r²SCAN+rVV10 relaxation in VASP, 3 runs (20 atoms): 293 to 1,237 s each on 16 vCPUs (AMD EPYC).", "PBEsol permittivity and Born charges by perturbation theory in VASP, 2 runs (20 atoms): 324 to 1,308 s each on 16 vCPUs (AMD EPYC).", "r²SCAN+rVV10 forces on displaced atoms in VASP, 5 runs (20 atoms): 353 to 840 s each on 16 vCPUs (AMD EPYC, Intel Xeon).", "LDA relaxation in VASP, 2 runs (20 atoms): 111 to 856 s each on 16 vCPUs (AMD EPYC).", "LDA forces on displaced atoms in VASP, 3 runs (20 atoms): 135 to 312 s each on 16 vCPUs (AMD EPYC, Intel Xeon).", "PBEsol levels on a fine mesh in VASP, 2 runs (20 atoms): 95 to 176 s each on 16 vCPUs (AMD EPYC)."]}